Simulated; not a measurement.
{"formula": "TiWMn", "space_group": "Cmcm", "property": "relaxed structure and formation energy", "method": {"name": "r²SCAN", "program": "dft", "known_error": "On alloys and other crystals with few anions or none in our tests, it missed measured formation enthalpies by 0.05 eV per atom and volumes by 1.5% on average. Its competing phases and elements may have used any of our builds. Put on one zero, their energies agreed within 0.13 meV per atom in nine of ten, but about one magnetic run in fifty ended in another state."}, "notes": ["A learned potential took the relaxation's first steps, and DFT finished it. No distortion of lower symmetry was looked for, except any that an order of spins or orbitals brings, so the crystal may be unstable against one.", "The values with spin–orbit coupling rest on a further run, with no atom moved. All the others leave it out.", "The hull is built from a list of measured and predicted phases of these elements, in the same method. Most of those were relaxed by a learned potential and then loosely by DFT, which in a few left the potential's cell as it was.", "In our tests the cohesive energies of 22 transition metals missed by 0.4 eV per atom on average, and a compound carries its elements' errors in proportion.", "The states at the Fermi level are averaged over about 0.1 eV.", "The formation energy is relative to ω-Ti (lower in r²SCAN than its usual form), bcc W and antiferromagnetic δ-Mn (lower in r²SCAN than its usual form)."], "structure": {"cell": {"a": 4.258, "b": 9.325, "c": 4.24}, "sites": [["Ti", "4c", 0, 0.095, 0.25], ["W", "4c", 0, 0.4089, 0.25], ["Mn", "4c", 0, 0.7514, 0.25]], "relaxed_in": "r²SCAN", "before_relaxation": {"source": "a calculated one from the Alexandria database", "space_group": "Cmcm", "cell": {"a": 4.278, "b": 9.331, "c": 4.28}, "sites": [["Ti", "4c", 0, 0.094, 0.25], ["W", "4c", 0, 0.4096, 0.25], ["Mn", "4c", 0, 0.7516, 0.25]]}}, "values": {"formation_energy_eV_per_atom": -0.04, "energy_above_hull_meV_per_atom": 64, "cohesive_energy_eV_per_atom": 5.33, "band_gap_eV": 0.0, "states_at_fermi_level_per_eV_per_atom": 0.39, "unenhanced_sommerfeld_coefficient_mJ_per_K2_per_mol_of_atoms": 0.93, "density_g_per_cm3": 11.31, "volume_Å3_per_atom": 14.03, "magnetic_order": "none", "formation_energy_with_spin_orbit_eV_per_atom": -0.033, "band_gap_with_spin_orbit_eV": 0.0, "states_at_fermi_level_with_spin_orbit_per_eV_per_atom": 0.4, "dimensions_of_bonding": 3, "is_polar": false, "nearest_neighbours_Å": {"Ti–Mn": 2.56, "W–Mn": 2.59}, "neighbours": {"Ti": "5 Mn (2 at 2.56, 2 at 2.58 and 1 at 3.20 Å), 7 W (2 at 2.75, 1 at 2.93 and 4 at 3.00 Å) and 2 Ti at 2.76 Å", "W": "5 Mn (4 at 2.59 and 1 at 3.19 Å), 2 W at 2.72 Å and 7 Ti (2 at 2.75, 1 at 2.93 and 4 at 3.00 Å)", "Mn": "5 Ti (2 at 2.56, 2 at 2.58 and 1 at 3.20 Å), 5 W (4 at 2.59 and 1 at 3.19 Å) and 4 Mn at 3.00 Å"}, "lowest_mixture_of_other_formulas": [{"formula": "TiW4", "space_group": "R-3m", "share_of_atoms": 0.417, "formation_energy_eV_per_atom": -0.085, "structure_is_from": "our own calculations"}, {"formula": "TiMn", "space_group": "Pm-3m", "share_of_atoms": 0.333, "formation_energy_eV_per_atom": -0.124, "structure_is_by_analogy": true}, {"formula": "TiMn2", "space_group": "Cmcm", "share_of_atoms": 0.25, "formation_energy_eV_per_atom": -0.107, "structure_is_from": "the Materials Project"}], "energy_above_that_mixture_meV_per_atom": 64}, "notes_on_the_results": {"notes": ["Another structure of this formula, one built by analogy with a form of TiCrMn, in space group Amm2, lies 44 meV per atom above the crystal.", "No lower state came from starting with parallel or opposed spins."]}, "run_times": {"relaxation_and_ground_state": ["The learned potential PET-OMat, first guess at the structure, which DFT may not use (6 atoms): 9 s on 4 vCPUs (Intel Xeon).", "r²SCAN single point, 15 runs: from 7 s (6 atoms, 420 k-points, light settings) to 40 s (12 atoms, 160 k-points, spin-polarised, light settings) on 4 vCPUs (AMD EPYC), summing to 4.2 min.", "r²SCAN single point, 6 runs (12 atoms, spin-polarised, light settings): from 13 s (240 k-points) to 25 s (192 k-points) on 16 vCPUs (AMD EPYC), summing to 98 s.", "r²SCAN relaxation (6 atoms, 432 k-points, 6 steps): 16 s on 4 vCPUs (AMD EPYC).", "r²SCAN relaxation, 3 runs (6 atoms): from 12 s (1,024 k-points, 4 steps) to 16 s (420 k-points, spin-polarised, 9 steps) on 16 vCPUs (AMD EPYC), summing to 44 s.", "r²SCAN single point, 2 runs (6 atoms, spin-polarised, light settings): 32 s (320 k-points) and 34 s (384 k-points) on 4 vCPUs (AMD EPYC).", "r²SCAN single point with band energies (6 atoms, 640 k-points, bands at 418 k-points): 9 s on 16 vCPUs (AMD EPYC).", "r²SCAN single point with density of states (6 atoms, 256 k-points, 2,048-point k-mesh for the density of states): 16 s on 4 vCPUs (AMD EPYC).", "r²SCAN+SOC single point with density of states (6 atoms, 256 k-points, 2,048-point k-mesh for the density of states): 21 s on 16 vCPUs (AMD EPYC).", "Together these used 70 vCPU-minutes."]}}